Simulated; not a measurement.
{"material": "amorphous SiO₂/largely crystalline HfO₂ with an oxide layer of 75% Sc and 25% Mg", "family": "dipole layers between amorphous silica and largely crystalline hafnia", "design": {"dopant": "Mg", "codopant": "Sc", "share": 75}, "added_cations_1e14_per_cm2": {"Mg": 1.81, "Sc": 5.44}, "method": "Learned potentials made this structure. NEP89 quenched the two films, and PET-MAD relaxed them, and then, with every mass set to 25 u, melted the middle of the stack at 5000 K, held it at 3200 K for 4.5 ps, cooled it to 1400 K in 9 ps and then to 100 K, and relaxed it. r²SCAN at 500 eV (PAW, Γ point, dipole correction) then relaxed it for up to 12 steps, towards 0.12 eV/Å. Atoms tagged 0 stayed where the potentials put them, and those tagged 2 moved as one body. The undoped stacks' and crystalline oxides' values were calculated beforehand in the DFT code, with the same PAW files. A threshold shift is the vacuum step of a blank, which is the same stack with a layer of HfO₂, less this stack's.", "check_against_measurements": "This method missed its check: for six elements, differences between mean shifts were 0.32 V off, where 0.25 was allowed and predicting no change gives 0.44. That supports a large change's direction, and not its size. The other quantities are unchecked. Measured with Sc alone, in other stacks: −0.05 V for a whole film of its oxide, with fixed charge taken out (Adachi et al., ECS Transactions 11(4), 157, 2007).", "limits": "There is no silicon channel, gate metal or fixed charge, and the layer was put at the interface by hand. The potentials have no explicit long-range electrostatics. PET-MAD's energies favour large dipoles more than r²SCAN's do, so it probably exaggerates differences between layers. The slab's free faces can set its gap. The melt's height is fixed by an assumed volume for each oxide, which the added thickness mostly repeats.", "note": "This is one small glass. Its step scatters from glass to glass by 0.6 to 1.2 V, depending on the layer, so only the mean of many is a prediction. A state's shares are as the DFT code divides it among the atoms, and another division would give other shares.", "zero_of_the_shifts": "The blank only adds HfO₂ to HfO₂, which should shift nothing, yet its vacuum step lies 0.26 ± 0.05 V from that of the stack with no layer, for an unknown cause. So the zero of these shifts is unsure by about that much, and those from the blank were mostly more negative than the measured ones. This layer's mean shift is negative from the blank and positive from the stack with no layer, so the calculation doesn't show which way it moves a threshold.", "threshold_shift_of_all_cells_V": {"mean": -0.183, "standard_error": 0.07, "cells": 128, "mean_from_the_stack_with_no_layer": 0.082}, "r2SCAN": {"vacuum_step_hafnia_less_silica_eV": 0.396, "slab_gap_eV": 3.104, "highest_filled_state_shares": {"Si": 0.0, "O": 0.95, "Hf": 0.04, "Sc": 0.0, "Mg": 0.0}, "lowest_empty_state_shares": {"Si": 0.42, "O": 0.57, "Hf": 0.01, "Sc": 0.0, "Mg": 0.0}, "threshold_shift_V": -1.801, "largest_force_left_eV_per_angstrom": 0.115, "dopants": {"Mg": {"effective_coordination_number": 3.46, "oxygen_bond_angstrom": 1.958, "share_of_its_oxygens_on_Si": 0.12, "share_of_its_oxygens_on_Hf": 1.0}, "Sc": {"effective_coordination_number": 4.49, "oxygen_bond_angstrom": 2.049, "share_of_its_oxygens_on_Si": 0.48, "share_of_its_oxygens_on_Hf": 0.56}}, "Si_O_Si_bridges": 40, "oxygens_on_one_Si": 15, "O_O_bonds": 0}, "structure_from_the_learned_potentials": {"cell_angstrom": [10.5, 10.5, 28.0], "elements": "Si O Si O O Si Si O Si O O O O Si O Si O O O O Si O Si O O Si Si Si O O O O Si O O Si O O O Si O O O Si O Si O O O O O O O Si Si O O O O O O O Si Si Si O Si O O Si O O O Hf O O O Hf Hf O Hf O O O O O O O O O O Hf O O O Hf O O O Hf O O O O O Hf O O O Hf O Hf O Hf Hf O Hf O O O O O Hf Hf O Hf Hf O O O Hf O Hf Hf O O Hf O O O Hf O Hf Hf Sc Mg O Mg O Sc O O O O Sc Sc O O Sc Sc O O O", "tags": "0000110001101111111110100001111010101101010011010100110011100000000011001221112122121221222111111121221122212212212212111222111122122112212221111111111111111111111", "positions_angstrom": [[4.75, 7.036, 8.383], [2.42, 5.132, 5.637], [0.911, 1.338, 5.902], [9.968, 1.146, 5.133], [8.349, 1.607, 11.811], [7.508, 5.837, 9.014], [4.015, 5.354, 6.015], [6.361, 6.863, 8.593], [9.177, 10.267, 5.566], [7.856, 5.725, 10.505], [6.472, 10.271, 12.016], [8.077, 5.046, 7.736], [2.766, 0.149, 13.435], [3.642, 0.854, 10.357], [4.891, 8.415, 14.099], [9.486, 8.626, 10.724], [2.739, 4.636, 10.325], [8.314, 9.653, 10.389], [4.368, 0.99, 8.931], [2.085, 8.756, 9.239], [1.648, 4.748, 9.095], [4.184, 5.686, 7.624], [3.15, 8.448, 10.422], [8.884, 2.545, 7.848], [4.571, 6.675, 5.227], [6.017, 2.934, 5.99], [1.333, 4.062, 6.231], [7.512, 0.482, 11.021], [10.021, 7.821, 9.392], [6.126, 6.141, 13.257], [3.959, 9.779, 10.827], [9.097, 10.41, 7.206], [1.248, 2.805, 15.718], [2.568, 8.235, 5.246], [3.524, 6.22, 13.063], [8.727, 3.839, 6.875], [0.345, 9.496, 11.11], [6.898, 1.116, 9.603], [7.56, 3.459, 5.786], [1.468, 4.476, 11.41], [10.188, 4.301, 6.238], [4.321, 6.4, 15.462], [1.618, 2.688, 5.396], [0.97, 7.788, 8.599], [1.51, 6.282, 8.631], [0.576, 0.606, 10.749], [4.386, 8.223, 7.323], [0.408, 1.046, 12.278], [6.209, 0.022, 7.242], [9.957, 0.984, 9.657], [0.701, 8.116, 7.064], [10.209, 9.089, 5.046], [8.958, 4.51, 12.951], [2.086, 6.914, 12.911], [6.171, 10.5, 5.612], [0.667, 1.459, 7.502], [0.407, 4.316, 10.108], [1.407, 7.768, 14.106], [4.153, 7.315, 9.851], [5.818, 1.536, 5.151], [7.659, 10.104, 5.036], [1.819, 3.884, 7.752], [4.148, 8.184, 5.7], [5.887, 1.155, 8.352], [1.2, 8.951, 5.76], [4.926, 4.071, 5.598], [9.696, 1.158, 8.092], [5.078, 9.391, 5.111], [1.5, 3.282, 12.431], [4.799, 6.73, 13.953], [1.77, 10.483, 5.772], [5.759, 2.565, 7.561], [1.022, 1.467, 16.648], [4.368, 2.451, 22.539], [0.367, 9.454, 20.951], [6.736, 4.078, 19.397], [9.31, 7.437, 19.172], [5.773, 9.652, 18.751], [7.034, 7.701, 21.437], [2.027, 0.949, 10.145], [4.37, 5.949, 22.538], [3.224, 0.701, 22.961], [9.429, 1.645, 18.028], [5.667, 7.699, 22.909], [1.111, 5.86, 12.191], [0.37, 5.953, 20.951], [5.618, 9.453, 20.953], [7.639, 5.248, 17.398], [0.415, 4.2, 22.906], [8.144, 2.451, 21.148], [8.146, 5.951, 21.146], [8.069, 6.174, 12.78], [6.722, 7.824, 19.396], [8.798, 8.961, 16.89], [1.621, 4.449, 19.304], [6.086, 5.947, 18.659], [6.235, 7.312, 16.987], [2.515, 8.819, 16.581], [8.474, 4.201, 22.959], [0.12, 5.922, 18.858], [5.615, 2.452, 20.952], [3.226, 7.702, 22.96], [10.346, 9.82, 14.798], [0.468, 9.504, 17.882], [0.364, 2.45, 20.948], [9.619, 2.45, 22.536], [3.223, 4.202, 22.964], [8.054, 2.59, 16.039], [5.665, 4.2, 22.908], [9.622, 9.45, 22.539], [4.414, 0.556, 19.129], [9.619, 5.95, 22.536], [0.418, 0.702, 22.908], [8.002, 3.298, 17.941], [1.783, 4.201, 21.435], [2.896, 9.452, 21.149], [2.39, 9.395, 18.673], [5.618, 5.95, 20.951], [7.491, 0.123, 19.164], [1.684, 7.638, 19.325], [1.626, 0.72, 19.375], [8.476, 0.703, 22.963], [4.37, 9.451, 22.538], [7.033, 0.701, 21.438], [4.499, 4.867, 18.315], [9.178, 9.338, 18.892], [4.559, 8.244, 16.314], [6.067, 2.288, 17.569], [2.893, 2.452, 21.15], [2.897, 5.95, 21.149], [4.72, 2.585, 18.945], [5.666, 0.703, 22.91], [1.782, 0.7, 21.434], [0.586, 8.424, 16.162], [10.472, 6.687, 16.886], [8.145, 9.451, 21.155], [1.784, 7.701, 21.435], [5.583, 10.0, 16.667], [8.476, 7.698, 22.963], [0.417, 7.702, 22.907], [7.032, 4.201, 21.435], [1.027, 3.974, 16.825], [9.446, 1.128, 16.019], [0.861, 2.516, 18.602], [9.703, 2.7, 12.8], [2.794, 4.511, 17.586], [4.191, 8.363, 18.371], [8.455, 9.125, 14.433], [7.856, 0.313, 15.002], [4.836, 10.27, 13.037], [9.126, 7.776, 12.032], [5.001, 1.362, 14.227], [9.665, 4.138, 18.807], [2.954, 2.642, 18.133], [3.162, 2.127, 13.349], [1.125, 9.738, 13.194], [2.641, 3.034, 15.0], [10.434, 2.462, 14.723], [8.208, 6.979, 16.565], [6.264, 1.272, 15.753], [8.369, 7.189, 14.568], [2.382, 8.103, 11.802], [4.162, 1.7, 11.592]]}, "structure_after_r2SCAN": {"cell_angstrom": [10.5, 10.5, 28.0], "elements": "Si O Si O O Si Si O Si O O O O Si O Si O O O O Si O Si O O Si Si Si O O O O Si O O Si O O O Si O O O Si O Si O O O O O O O Si Si O O O O O O O Si Si Si O Si O O Si O O O Hf O O O Hf Hf O Hf O O O O O O O O O O Hf O O O Hf O O O Hf O O O O O Hf O O O Hf O Hf O Hf Hf O Hf O O O O O Hf Hf O Hf Hf O O O Hf O Hf Hf O O Hf O O O Hf O Hf Hf Sc Mg O Mg O Sc O O O O Sc Sc O O Sc Sc O O O", "tags": "0000110001101111111110100001111010101101010011010100110011100000000011001221112122121221222111111121221122212212212212111222111122122112212221111111111111111111111", "positions_angstrom": [[4.75, 7.036, 8.383], [2.42, 5.132, 5.637], [0.911, 1.338, 5.902], [9.968, 1.146, 5.133], [8.337, 1.479, 11.81], [7.525, 5.857, 8.996], [4.015, 5.354, 6.015], [6.361, 6.863, 8.593], [9.177, 10.267, 5.566], [7.916, 5.742, 10.47], [6.412, 10.154, 11.889], [8.077, 5.046, 7.736], [2.816, 0.028, 13.326], [3.643, 0.838, 10.338], [4.954, 8.176, 13.978], [9.486, 8.581, 10.706], [2.741, 4.585, 10.305], [8.323, 9.6, 10.328], [4.369, 0.956, 8.907], [2.103, 8.754, 9.196], [1.642, 4.736, 9.1], [4.184, 5.686, 7.624], [3.142, 8.428, 10.395], [8.884, 2.545, 7.848], [4.571, 6.675, 5.227], [6.017, 2.934, 5.99], [1.333, 4.062, 6.231], [7.494, 0.398, 10.983], [10.015, 7.788, 9.363], [6.198, 5.946, 13.067], [3.935, 9.758, 10.811], [9.097, 10.41, 7.206], [1.309, 2.574, 15.65], [2.568, 8.235, 5.246], [3.581, 6.08, 12.864], [8.727, 3.839, 6.875], [0.362, 9.437, 11.042], [6.917, 1.098, 9.578], [7.56, 3.459, 5.786], [1.477, 4.361, 11.393], [10.188, 4.301, 6.238], [4.419, 6.088, 15.266], [1.618, 2.688, 5.396], [0.97, 7.788, 8.599], [1.504, 6.274, 8.639], [0.587, 0.553, 10.728], [4.386, 8.223, 7.323], [0.426, 0.934, 12.269], [6.209, 0.022, 7.242], [9.966, 0.972, 9.652], [0.701, 8.116, 7.064], [10.209, 9.089, 5.046], [9.04, 4.367, 12.832], [2.142, 6.782, 12.826], [6.171, 10.5, 5.612], [0.667, 1.459, 7.502], [0.41, 4.25, 10.087], [1.515, 7.61, 14.052], [4.154, 7.297, 9.846], [5.818, 1.536, 5.151], [7.659, 10.104, 5.036], [1.819, 3.884, 7.752], [4.148, 8.184, 5.7], [5.887, 1.155, 8.352], [1.2, 8.951, 5.76], [4.926, 4.071, 5.598], [9.696, 1.158, 8.092], [5.078, 9.391, 5.111], [1.546, 3.156, 12.391], [4.87, 6.506, 13.778], [1.77, 10.483, 5.772], [5.759, 2.565, 7.561], [1.148, 1.183, 16.509], [4.541, 2.04, 22.399], [0.541, 9.044, 20.81], [6.865, 3.693, 19.272], [9.501, 7.007, 19.014], [5.942, 9.268, 18.631], [7.207, 7.29, 21.296], [2.029, 0.912, 10.117], [4.544, 5.539, 22.398], [3.398, 0.291, 22.821], [9.573, 1.296, 17.925], [5.84, 7.288, 22.768], [1.112, 5.754, 12.158], [0.543, 5.542, 20.81], [5.792, 9.042, 20.812], [7.793, 4.878, 17.303], [0.588, 3.79, 22.765], [8.317, 2.04, 21.007], [8.32, 5.54, 21.005], [8.153, 6.032, 12.692], [6.95, 7.456, 19.232], [8.946, 8.61, 16.771], [1.82, 4.03, 19.186], [6.222, 5.563, 18.534], [6.365, 6.921, 16.845], [2.658, 8.483, 16.502], [8.648, 3.79, 22.818], [0.332, 5.493, 18.703], [5.789, 2.041, 20.812], [3.399, 7.291, 22.82], [10.455, 9.588, 14.758], [0.606, 9.134, 17.828], [0.538, 2.039, 20.808], [9.793, 2.039, 22.395], [3.397, 3.791, 22.823], [8.171, 2.279, 15.95], [5.839, 3.789, 22.768], [9.796, 9.039, 22.399], [4.556, 0.146, 19.018], [9.792, 5.539, 22.396], [0.591, 0.291, 22.767], [8.152, 2.939, 17.87], [1.956, 3.79, 21.294], [3.069, 9.041, 21.008], [2.556, 8.998, 18.574], [5.792, 5.54, 20.811], [7.642, -0.246, 19.055], [1.864, 7.218, 19.179], [1.8, 0.332, 19.242], [8.65, 0.292, 22.823], [4.543, 9.04, 22.397], [7.206, 0.29, 21.297], [4.66, 4.482, 18.148], [9.328, 8.908, 18.83], [4.688, 7.88, 16.224], [6.215, 1.884, 17.497], [3.066, 2.041, 21.01], [3.07, 5.539, 21.008], [4.837, 2.167, 18.842], [5.839, 0.292, 22.77], [1.956, 0.29, 21.293], [0.711, 8.119, 16.087], [10.625, 6.356, 16.736], [8.318, 9.041, 21.014], [1.958, 7.29, 21.294], [5.715, 9.629, 16.538], [8.649, 7.287, 22.822], [0.59, 7.292, 22.766], [7.205, 3.79, 21.294], [1.094, 3.696, 16.8], [9.566, 0.822, 15.938], [1.02, 2.122, 18.518], [9.709, 2.543, 12.806], [2.979, 4.089, 17.388], [4.371, 7.96, 18.265], [8.585, 8.814, 14.49], [7.958, 0.021, 14.903], [4.856, 10.045, 13.018], [9.151, 7.745, 12.03], [5.055, 1.137, 14.184], [9.804, 3.762, 18.751], [3.109, 2.238, 17.963], [3.301, 1.996, 13.342], [1.17, 9.602, 13.14], [2.706, 2.91, 14.968], [10.503, 2.256, 14.67], [8.369, 6.612, 16.513], [6.378, 0.952, 15.684], [8.479, 6.89, 14.508], [2.368, 8.018, 11.746], [4.18, 1.723, 11.525]]}, "run_times": ["melt and quench of 2 cells with the learned potential PET-MAD, 64 runs (163 atoms): 2,967 to 6,470 s each on 4 vCPUs (AMD EPYC, Intel Xeon).", "r²SCAN relaxation, 128 runs (163 atoms): 99 to 826 s each on 16 vCPUs (AMD EPYC, Intel Xeon).", "HSE06 single point, 4 runs (163 atoms): 669 to 952 s each on 16 vCPUs (Intel Xeon)."]}